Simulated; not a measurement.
{"formula": "C10H8N2O7P2Sn3", "space_group": "P-1", "property": "orbital make-up of the electronic states", "method": {"name": "r²SCAN+rVV10, with Löwdin's projections of the states", "program": "our DFT code", "known_error": "In our tests on 61 crystals, our DFT code and VASP agreed within 0.05 eV on a centre and 1 point on a share nine times in ten, but another choice of orbitals often changes a share by 10 to 60% of itself, and typically moves a centre by 0.1 eV, or by 0.3 for an early metal's d and 0.7 for a metal's p."}, "notes": ["Our DFT code projects the states on free atoms' orbitals, made orthogonal by Löwdin's method, and our own script averages over energy, so counts and shares are approximate.", "A shell's centre is the mean energy of the middle 80% of its filled states, over all its element's atoms, and its marks are the means around their 10% and 90% points. Its count includes its share of the bonds, so a formally empty shell has one too.", "What a shell has below the lowest energy that is counted, as in the 2s bands of N, O and F, is left out, so its count can be short.", "Energies are from the valence-band top, and states are counted down to −12 eV, or −17 for Sn 5s. A shell may have gaps between its marks, so its centre is a mean and needn't be a level. Weight in a distant band can pull a mark far out, and the centre too.", "The shares of the highest filled and the lowest empty state are means over any states that are degenerate with them. Those within 0.3 eV can differ, since a flatter band nearby can outweigh that state.", "The rest of the states lies in shells that aren't named, such as most elements' outer s, or in no orbital, as between the atoms.", "These states are calculated without spin–orbit coupling, which would split Sn 5p.", "The remaining notes are on the crystal's structure and ground state.", "The gap in r²SCAN+rVV10 is typically 20 to 30% too narrow, by our tests."], "structure": {"cell": {"a": 6.977, "b": 9.885, "c": 12.613, "alpha": 104.8, "beta": 90.34, "gamma": 110.47}, "sites": [["N", "2i", 0.0273, 0.2929, 0.3637], ["N", "2i", 0.2233, 0.2874, 0.9054], ["H", "2i", 0.0587, 0.3964, 0.6466], ["H", "2i", 0.1318, 0.2989, 0.0616], ["H", "2i", 0.2036, 0.5738, 0.1115], ["H", "2i", 0.2373, 0.6715, 0.6691], ["H", "2i", 0.3056, 0.2761, 0.3979], ["H", "2i", 0.3249, 0.2977, 0.7532], ["H", "2i", 0.402, 0.5719, 0.7896], ["H", "2i", 0.5102, 0.5469, 0.4154], ["Sn", "2i", 0.1427, 0.9768, 0.6109], ["Sn", "2i", 0.1482, 0.0121, 0.8904], ["Sn", "2i", 0.3984, 0.0149, 0.2445], ["C", "2i", 0.028, 0.5345, 0.3629], ["C", "2i", 0.0718, 0.6178, 0.6493], ["C", "2i", 0.1912, 0.3633, 1.0032], ["C", "2i", 0.2315, 0.3524, 0.3866], ["C", "2i", 0.2313, 0.5163, 0.031], ["C", "2i", 0.2412, 0.5974, 0.3879], ["C", "2i", 0.2961, 0.3622, 0.8308], ["C", "2i", 0.3076, 0.5952, 0.954], ["C", "2i", 0.3444, 0.5027, 0.3975], ["C", "2i", 0.3395, 0.5151, 0.8517], ["P", "2i", 0.3645, 0.7953, 0.9855], ["P", "2i", 0.3777, 0.7979, 0.4175], ["O", "2i", 0.2506, 0.8183, 0.8925], ["O", "2i", 0.2828, 0.8484, 0.3328], ["O", "2i", 0.2886, 0.8368, 0.0983], ["O", "2i", 0.3234, 0.0212, 0.7571], ["O", "2i", 0.334, 0.8622, 0.5355], ["O", "2i", 0.4022, 0.1285, 0.014], ["O", "2i", 0.3951, 0.1778, 0.5856]], "relaxed_in": "r²SCAN+rVV10", "starting_structure": "a measured one from the Crystallography Open Database"}, "values": {"filled_shells": {"N 2p": {"electrons_per_atom": 3.2, "centre_eV": -4.82, "lower_mark_eV": -8.5, "upper_mark_eV": -2.1}, "H 1s": {"electrons_per_atom": 0.6, "centre_eV": -6.66, "lower_mark_eV": -9.4, "upper_mark_eV": -4.1}, "Sn 5s": {"electrons_per_atom": 1.6, "centre_eV": -4.28, "lower_mark_eV": -8.9, "upper_mark_eV": -0.4}, "Sn 5p": {"electrons_per_atom": 1.2, "centre_eV": -3.54, "lower_mark_eV": -7.3, "upper_mark_eV": -0.8}, "C 2p": {"electrons_per_atom": 2.6, "centre_eV": -5.59, "lower_mark_eV": -8.9, "upper_mark_eV": -2.4}, "P 3p": {"electrons_per_atom": 1.2, "centre_eV": -6.52, "lower_mark_eV": -8.7, "upper_mark_eV": -4.2}, "O 2p": {"electrons_per_atom": 5.0, "centre_eV": -4.25, "lower_mark_eV": -7.8, "upper_mark_eV": -2.2}}, "shares_within_0.3_eV_of_the_valence_band_top_percent": {"Sn 5s": 42, "O 2p": 22, "Sn 5p": 22, "N 2p": 6, "C 2p": 3, "H 1s": 1, "P 3p": 1, "the rest": 4}, "shares_within_0.3_eV_of_the_conduction_band_bottom_percent": {"C 2p": 62, "N 2p": 21, "Sn 5p": 5, "O 2p": 4, "P 3p": 2, "the rest": 6}, "shares_of_the_highest_filled_state_percent": {"Sn 5s": 42, "O 2p": 24, "Sn 5p": 22, "N 2p": 5, "C 2p": 2, "the rest": 4}, "shares_of_the_lowest_empty_state_percent": {"C 2p": 61, "N 2p": 19, "Sn 5p": 6, "O 2p": 4, "P 3p": 3, "the rest": 7}}, "ground_state": {"method": "r²SCAN+rVV10", "program": "our DFT code", "energy_above_hull_meV_per_atom": 174, "magnetic_order": "none"}, "run_times": {"this_property": ["Our DFT code, r²SCAN+rVV10 single point with density of states (64 atoms, 36 k-points, 315-point k-mesh for the density of states): 5.2 min on 16 vCPUs (AMD EPYC)."]}}